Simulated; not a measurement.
{"title": "On bare monoclinic ZrO₂(-111), one Zr atom takes 2 SCH₃", "sort": "removal by an acid", "process": "A model of a step in thermal atomic layer etching. Materials and reagents are varied systematically, so this pair needn't be a known or workable etch.", "surface": "bare monoclinic ZrO₂(-111). The reacting atom is one of the top Zr atoms, chosen for its low coordination. It starts with 6 O as neighbours.", "notation": "Each energy is that of its equation's right side less the left, so it's negative where energy is released. What isn't in square brackets is a gas.", "series": [{"series": "On oxides, a metal atom takes 2 SCH₃", "what_changes": "the surface", "here": "bare monoclinic ZrO₂(-111)"}, {"series": "On bare monoclinic ZrO₂(-111), one Zr atom takes 2 of an anionic ligand", "what_changes": "the ligand", "here": "SCH₃"}, {"series": "On bare monoclinic ZrO₂(-111), one Zr atom takes one SCH₃ after another", "what_changes": "their number", "here": 2}], "method": {"slab": "The slab was cut from the bulk crystal, with 3 trilayers, of which the lowest is held. Its back is bare and relaxed. For this record DFT relaxed all but the 36 held atoms of the slab's 108 (Zr₃₆O₇₂), in a periodic cell of 11.97 by 12.18 Å at 114° (1.33 nm²) that is 27.5 Å high.", "dft": "Plane-wave PAW DFT in our DFT code, with a cutoff of 570 eV (around which the plane waves fade out), the Γ point alone, Gaussian smearing of 0.02 eV and a dipole correction. Each gas is one molecule in a box, at the same cutoff. Structures were converged on r²SCAN+rVV10's own forces, to 0.03 eV/Å unless a doubt says otherwise, by our optimiser, in which a learned potential only chooses the next point. Each energy is then a single point with a search for lower electronic states, magnetic ones included. The values in HSE06-D3(BJ), rev-vdW-DF2, RPBE and ωB97M-V are such single points on r²SCAN+rVV10's structures, and not those methods' own minima or saddles. RPBE has no dispersion term, so can put a state that dispersion binds, as it does a large adsorbed molecule, far too high.", "search": "Each changed surface was searched with the potential PET-MAD-S 1.6, learned from r²SCAN without spin, with D3(BJ) added, in 432 to 480 relaxations from random starts, short hot dynamics, ligands placed anew, hops of anions and hops of protons. Only forms in which every ligand is whole and bonded to the reacting atom, and no other metal atom has moved by over 1.6 Å, were counted. Those counts include a deeper search, from new starts and with more moves of anions, for the surface with 1 SCH₃ on its Zr atom and 1 H on its O atoms and the surface with 2 SCH₃ on its Zr atom and 2 H on its O atoms. For the surface with 2 SCH₃ on its Zr atom and 2 H on its O atoms, DFT also relaxed a form that was found from another start, or on the matching slab of Hf. More starts were then made from these states' forms and their relatives' (with other ligands, or more or fewer, on this slab or a like one), and most were first relaxed and ranked with a second learned potential. Such a start led DFT to the given form of [the surface with 2 SCH₃ on its Zr atom and 2 H on its O atoms]. This record's counts and times leave out that ranking, and the starts that weren't kept. Molecules' shapes and spins were searched with the learned potential OrbMol-v2. DFT relaxed the lowest one or few of each, and its own lowest is given. A lower form may exist."}, "known_errors": ["This sort missed our check against whether acetylacetone etches oxide powders continuously, a little or not at all, which tests only an order. Over 9 cases, the energy of an atom's whole removal from one flat face in r²SCAN+rVV10 put 7 of 20 like pairs (35%) in the measured order, where the mark was 75% and chance gives 50%. So these energies alone don't tell which oxides an acid etches. No other acid was tested. Split afterwards, 4 of 6 pairs of one valence were right, but only 3 of the other 14. The likely reason is that these energies lack the entropy of the gas that is used up, and so favour a metal that takes more ligands.", "A search with twice the effort and another seed led DFT to a form of one of the changed surfaces over 0.1 eV lower in 11 of 46 repeated cases (by up to 1.33 eV). Those repeats were made without any deeper search. On halides, slabs with 1.5 to 2.1 times the atoms changed 12 cases' energies by 0.076 eV on average (2.1% of their mean size), and by at most 0.22. VASP, on the same structures and where it found the same total moments, changed 26 cases' energies by 0.035 eV on average (1.3% of their mean size), and by at most 0.18. A finer k-mesh changed 24 cases' energies by 0.007 eV on average (0.2% of their mean size), and by at most 0.08.", "With two or more ligands on the atom, one search alone can miss a far lower form. ", "Molecules and crystals passed our check of the changes between like cases, against measured or tabulated enthalpies, which include the vibrations that these energies lack. r²SCAN+rVV10's mean errors, with their shares of the enthalpies' mean size, were 0.17 eV (5%) for 19 sublimations of halides, 0.10 eV (9%) for 13 gaseous dimers and adducts, 0.31 eV (33%) for 9 gas reactions that each exchange two to four F for Cl (half of it from InF₃ alone) and 0.33 eV (35%) for 4 reactions that form gaseous acetylacetonates. In the first two groups its values mostly lie above the enthalpies. On r²SCAN+rVV10's structures the four shares were 4, 8, 50 and 52% in HSE06-D3(BJ); 11, 10, 39 and 46% in rev-vdW-DF2; 43, 42, 41 and 53% in RPBE; 4, 5, 35 and 24% in ωB97M-V.", "Energies are electronic ones, extrapolated to no smearing, with no zero-point, thermal or entropy terms and no spin–orbit coupling. They hold for this slab and coverage, and the slab's size wasn't varied for this case.", "These are differences between minima. No barrier was calculated, nor any decomposition of the ligands, and each gas is the one written molecule, though some would condense or form larger ones."], "values": [{"quantity": "energy to take up the last ligand from its acid", "definition": "[the surface with 1 SCH₃ on its Zr atom and 1 H on its O atoms] + CH₃SH → [the surface with 2 SCH₃ on its Zr atom and 2 H on its O atoms]", "eV": {"r²SCAN+rVV10": -1.41, "HSE06-D3(BJ)": -1.56, "rev-vdW-DF2": -1.19, "RPBE": -0.17, "ωB97M-V": -1.47}, "agreement": "The 4 methods with dispersion agree on the sign, and span 0.37 eV, or 26% of r²SCAN+rVV10's value. RPBE, without dispersion, has the same sign as r²SCAN+rVV10."}], "notes": ["With 2 SCH₃, 1 of the surface's own O has changed site. That state's energy includes this, on which the methods can differ much."], "states": {"about": "All of these are r²SCAN+rVV10's, unless a key names another method. An atom's number is its place in the cell, and a bonded neighbour is any atom within about 1.3 times the sum of the covalent radii. A slab's gap and edges are those of the whole thin slab at its k-points, surface states and underside included, so they aren't the material's own. The dipole is the whole cell's, and is positive where its positive end is on top. Numbers differ from state to state. Positions are those of the reacting atom, its ligands and their bonded neighbours, or of the atoms around a vacancy, with the vacuum along +z.", "each": [{"state": "the starting surface", "formula": "Zr₃₆O₇₂", "bonded_neighbours_Å": {"Zr99": "O106 1.98, O75 2.00, O96 2.13, O78 2.26, O105 2.27, O102 2.28"}, "bonds_that_tie_it_to_the_surface_Å": {"Zr99": [1.98, 2.0, 2.13, 2.26, 2.27, 2.28]}, "bader_charges_e": {"Zr99": 2.65}, "gap_eV": {"r²SCAN+rVV10": 4.17, "HSE06-D3(BJ)": 5.26}, "band_edges_from_the_vacuum_eV": {"r²SCAN+rVV10": {"highest_filled": -6.88, "lowest_empty": -2.71}, "HSE06-D3(BJ)": {"highest_filled": -7.57, "lowest_empty": -2.31}}, "dipole_e_Å": 0.0, "positions_Å": "O75 -0.26 2.79 12.31; O78 -3.07 3.64 12.66; O96 0.11 5.24 13.88; Zr99 -1.19 3.55 13.91; O102 -2.42 1.66 14.27; O105 -2.34 5.45 14.36; O106 0.34 2.67 14.81"}, {"state": "the surface with 1 SCH₃ on its Zr atom and 1 H on its O atoms", "formula": "Zr₃₆CH₄SO₇₂", "other_starts_relaxed_by_dft_lie_higher_by_eV": [0.12, 0.21], "bonded_neighbours_Å": {"Zr99": "O75 2.10, O78 2.13, O96 2.14, O106 2.19, O105 2.21, O102 2.23, S109 2.76", "H114": "O106 0.96"}, "bonds_that_tie_it_to_the_surface_Å": {"Zr99": [2.1, 2.13, 2.14, 2.19, 2.21, 2.23]}, "ligands'_bonds_to_metal_atoms_Å": ["SCH₃: S109–Zr89 2.68, S109–Zr99 2.76"], "rise_from_its_starting_place_Å": 0.04, "bader_charges_e": {"Zr99": 2.65, "S109": -0.61, "sum over the ligands": -0.59}, "gap_eV": {"r²SCAN+rVV10": 3.58, "HSE06-D3(BJ)": 4.47}, "dipole_e_Å": 0.15}, {"state": "the surface with 2 SCH₃ on its Zr atom and 2 H on its O atoms", "formula": "Zr₃₆C₂H₈S₂O₇₂", "other_starts_relaxed_by_dft_lie_higher_by_eV": [0.07, 0.12, 0.26, 1.2, 1.27], "bonded_neighbours_Å": {"Zr99": "O75 2.09, O78 2.12, O105 2.16, O96 2.16, O102 2.20, S116 2.68, S111 2.86", "H109": "O106 0.97", "H110": "O107 0.96"}, "bonds_that_tie_it_to_the_surface_Å": {"Zr99": [2.09, 2.12, 2.16, 2.16, 2.2]}, "ligands'_bonds_to_metal_atoms_Å": ["SCH₃: S111–Zr89 2.62, S111–Zr99 2.86", "SCH₃: S116–Zr82 2.71, S116–Zr99 2.68"], "rise_from_its_starting_place_Å": 0.04, "bader_charges_e": {"Zr99": 2.59, "S111": -0.6, "S116": -0.62, "sum over the ligands": -1.2}, "gap_eV": {"r²SCAN+rVV10": 3.51, "HSE06-D3(BJ)": 4.39}, "band_edges_from_the_vacuum_eV": {"r²SCAN+rVV10": {"highest_filled": -5.95, "lowest_empty": -2.43}, "HSE06-D3(BJ)": {"highest_filled": -6.43, "lowest_empty": -2.04}}, "dipole_e_Å": 0.23, "positions_Å": "O75 -0.20 2.80 12.42; O78 -3.04 3.65 12.66; Zr82 1.54 1.76 13.19; Zr89 -4.27 2.07 13.51; O96 0.15 5.15 13.94; Zr99 -1.36 3.60 13.95; O102 -2.17 1.55 13.99; O105 -2.32 5.50 14.32; O106 2.34 -0.51 15.19; O107 -5.93 -1.05 14.96; H109 1.87 0.24 15.59; H110 -5.42 -0.49 15.55; S111 -3.41 2.90 15.83; C112 -4.40 4.13 16.73; H113 -4.52 3.78 17.76; H114 -3.90 5.09 16.73; H115 -5.38 4.27 16.27; S116 0.41 2.40 15.57; C117 1.48 3.61 16.41; H118 2.52 3.32 16.30; H119 1.22 3.60 17.47; H120 1.32 4.61 16.02"}, {"state": "CH₃SH", "formula": "CH₄S", "bonded_neighbours_Å": {"H1": "S2 1.34"}, "bader_charges_e": {"H1": -0.06, "S2": 0.02}}]}, "run_times": ["r²SCAN+rVV10 relaxation in our DFT code, with the learned potential PET-MAD choosing the steps, 12 runs (108 to 120 atoms): 32 to 803 s each on 16 vCPUs (AMD EPYC, AMD EPYC 9755, Intel Xeon).", "r²SCAN+rVV10 single point in our DFT code, with a search for lower electronic states, 12 runs (108 to 120 atoms): 66 to 228 s each on 16 vCPUs (AMD EPYC, AMD EPYC 9755, Intel Xeon, Intel Xeon 6975P-C).", "search for low forms with the learned potential PET-MAD and D3(BJ), 5 runs (111 to 120 atoms): 1,216 to 3,168 s each on 16 vCPUs (AMD EPYC, Intel Xeon).", "search for low forms with the learned potential PET-MAD and D3(BJ), 2 runs (108 to 111 atoms): 1,792 to 2,085 s each on 32 vCPUs (AMD EPYC, Intel Xeon).", "rev-vdW-DF2 single point in our DFT code, with a search for lower electronic states, 3 runs (108 to 120 atoms): 32 to 106 s each on 16 vCPUs (AMD EPYC, AMD EPYC 9755, Intel Xeon).", "RPBE single point in our DFT code, with a search for lower electronic states, 3 runs (108 to 120 atoms): 24 to 84 s each on 16 vCPUs (AMD EPYC, AMD EPYC 9755).", "HSE06-D3(BJ) single point in our DFT code, with a search for lower electronic states (108 atoms): 20 s on one H200.", "ωB97M-V single point in our DFT code, with a search for lower electronic states (108 atoms): 36 s on one H200.", "HSE06-D3(BJ) single point in our DFT code, with a search for lower electronic states (114 atoms): 408 s on 16 vCPUs (Intel Xeon).", "ωB97M-V single point in our DFT code, with a search for lower electronic states (114 atoms): 1,508 s on 16 vCPUs (AMD EPYC).", "HSE06-D3(BJ) single point in our DFT code, with a search for lower electronic states (120 atoms): 20 s on one H100.", "ωB97M-V single point in our DFT code, with a search for lower electronic states (120 atoms): 43 s on one H100.", "search for a molecule's low forms with the learned potential OrbMol-v2 (6 atoms): 11 s on 8 vCPUs (AMD EPYC).", "r²SCAN+rVV10 relaxation of a molecule in our DFT code, with the learned potential OrbMol-v2 choosing the steps (6 atoms): 18 s on 16 vCPUs (AMD EPYC).", "r²SCAN+rVV10 single point of a molecule in our DFT code, with a search for lower electronic states (6 atoms): 41 s on 8 vCPUs (AMD EPYC).", "rev-vdW-DF2 single point of a molecule in our DFT code, with a search for lower electronic states (6 atoms): 25 s on 8 vCPUs (AMD EPYC).", "RPBE single point of a molecule in our DFT code, with a search for lower electronic states (6 atoms): 13 s on 8 vCPUs (AMD EPYC).", "HSE06-D3(BJ) single point of a molecule in our DFT code, with a search for lower electronic states (6 atoms): 25 s on 8 vCPUs (AMD EPYC).", "ωB97M-V single point of a molecule in our DFT code, with a search for lower electronic states (6 atoms): 85 s on 8 vCPUs (AMD EPYC)."]}